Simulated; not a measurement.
{"series": "Scattering at Cu3Al(100), under a thin layer or a sheet", "what_changes": "the layer", "about": "These values are gathered from the members' own records, and the series may have further members that aren't given here. A pair of members is compared in the methods that have both. The methods disagree on it if two put it in opposite orders, each by more than any stated margin, and it's otherwise too close to tell if one is within that margin. Signs are counted likewise. A percentage is null where the mean size is within the margin. Agreement between methods doesn't show that they're right.", "quantities": [{"quantity": "drift_lost", "methods_and_checks": ["Plane-wave PAW DFT in the DFT code gave the probabilities with which the face reflects each Bloch state at the Fermi level of a half-infinite crystal into each other one. Boltzmann's equation then gave what that costs a current along the face, with the crystal's own band velocities and one mean free path for all states. Nothing is fitted. Structures were relaxed in r²SCAN (with rVV10 under a sheet), in cells about 1 nm wide, but for steps and ordered layers. A learned potential first relaxed any defects and roughness, and annealed or melted any cover that was laid at random, which may have ordered. All methods share those structures. Faces and their endings were chosen by their geometry, and not by their energies. drift_lost is 0 for a face that keeps every electron's velocity along it, and 1 for a diffuse one, and it passes 1 where electrons are turned back. One minus it is the specularity that gives a thick film the same resistivity under Fuchs' boundary condition on this crystal's own Fermi surface. That isn't the one that the free-electron formula would fit, nor the share that keeps its wavevector. The added resistivity times the thickness is for one such face on a film that is much thicker than the mean free path, and doesn't depend on that path. Both are means over the current's directions in the face, unless one is named. A point defect's cross-section is the rise in drift_lost over the flat bare face's, times the area for each defect. The atoms are frozen. Left out are roughness on scales beyond the cell, any conduction by surface states or by a covering layer itself, collisions while an electron lingers at the face, and a thin film's own quantised bands. This method missed its lab check. The main method differed from 14 measured rises in resistivity of thin single-crystal films, of 6 elemental metals, by a factor of 1.8 on average (all too low), with a guessed roughness or cover and the other face diffuse. In the one magnet it was over fourfold too low. It differed from 12 measured effects of covering or roughening a face by a factor of 2.0 on average, and on differences between one metal's covers did hardly better than predicting none. Nearly all of those measurements are from one laboratory. No compound has a firm check. Earlier calculations of scattering at faces missed too. For adsorbates in eight small cells, a cutoff of 570 eV, a thicker slab and a denser self-consistent mesh each moved drift_lost by at most 1.5%, four times the summed k-points by at most 3% (but one bare face's by 7%), and a deeper and finer relaxation by at most 6%. Cells 1.5 times as wide moved it by at most 3% for four rough faces and by +13% for an oxidised one, and raised four lone adsorbates' cross-sections by 0 to 23%. A smearing of 0.2 eV can itself change a face's reflections. Quantum wave packets, in tight-binding models fitted to DFT, were run on wide unrelaxed films 4 to 10 nm thick, with a lifetime of 15 fs. Their rise over the bulk's resistivity was the following multiple of this model's for the same finite film: 1.07 to 1.4 for rough Cu(111) and Cu(100), 1.4 to 1.6 for rough Rh(111), 1.6 to 2.4 for rough Mo(100), 0.8 to 0.9 for flat Cu(111), 1.2 to 1.3 for flat Rh(111), and 1.6 to 1.9 for flat Mo(100). On flat Cu(100) they gave a rise of 2 to 4%, where this model gives under 0.5%."], "members": [{"member": "flat and bare", "r²SCAN": 0.105, "LAK": 0.104}, {"member": "a thin quenched layer of Al2O3", "note": "Its two samples' drift_lost differs by 0.06.", "r²SCAN": 0.7, "PBEsol": 0.679, "LAK": 0.708}, {"member": "a thin quenched layer of SiO2", "note": "Its two samples' drift_lost differs by 0.11.", "r²SCAN": 0.521, "PBEsol": 0.511, "LAK": 0.513}, {"member": "a thin quenched layer of TiN", "note": "So thin a layer of TiN can crystallise as it cools, and its scattering then hangs on how its count of atoms fits the cell. Sample 1 of the layer is at least partly crystalline: in its most ordered slice of 16 heavy atoms, the strongest Bragg peak off the normal is 0.77 of the way from that of random places to a lattice's. Sample 2 of the layer is at least partly crystalline: in its most ordered slice of 16 heavy atoms, the strongest Bragg peak off the normal is 0.77 of the way from that of random places to a lattice's.", "r²SCAN": 0.934, "PBEsol": 0.923, "LAK": 0.924}]}]}